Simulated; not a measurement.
{"material": "amorphous HfTiO₄ on GaN", "family": "amorphous insulators on GaN and silicon carbide", "design": {"channel": "GaN", "host": "Ti", "guest": "Hf", "share": 0.5, "nitrogen": 0}, "what": "one cell of amorphous HfTiO₄", "formula": "Hf17Ti17O68", "method": "Quenched from the melt with the learned potential PET-MAD, which also gave the vibrations, and relaxed with its cell in r²SCAN (our DFT code). The gap with vibrations is from one snapshot, so its difference from the gap at rest is noisy. A gap is at Γ. It passes over one filled level for every 20 anions, and up to as many empty ones that are spread over fewer than ten atoms. The optical permittivity is from r²SCAN in VASP.", "check_against_measurements": {"summary": "Barriers for holes were compared with 18 photoemission values from three groups, mostly of simple oxides on GaN. A change of insulator within one group's values was 0.63 eV off, against 1.03 eV for predicting no change, but among the metal oxides alone it was hardly better than predicting no change. Barriers for electrons failed the same check (1.6 eV off, no better than no change), and oxynitrides, the interface's own dipole and the other properties are unchecked.", "properties": {"barrier for holes": {"bar": "missed, with an error in a change of 0.63 eV, where 0.5 was allowed and predicting no change gives 1.03", "least_change_taken_as_resolved": "0.65 eV"}}, "failed": {"barrier for electrons": "an error in a change of 1.63 eV, against a bar of 0.50 and 1.60 for predicting no change"}}, "known_limit": "Against 12 measured cases on GaN and SiC, ten of this method's conduction edges were within about 0.8 eV, as often high as low. MgO's was about 3 eV too low, and that of an oxide of Al and Ti 1.5 eV too high. So a change in the barrier for electrons between insulators was no better than predicting none.", "caveats": ["By our own rule, a cell is partly crystallised if its cations' strongest Bragg peak is over half a perfect crystal's. Glassy ones have 0.15 to 0.4 of it, and some lie between.", "The hybrid's gaps of these glasses can miss those of real films by about 2 eV either way. Silica's is 9.9 eV against a measured 8.9 (Afanas'ev and Stesmans, 2000), and MgO's barriers on GaN are 2.3 eV for holes and 0.1 for electrons, against a measured 1.2 and 2.8 (Supardan and colleagues, 2019)."], "quench_ps": 13.8, "partly_crystallised": false, "density_g_cm3": 6.201, "optical_permittivity_zz": 4.388, "gap_ev": {"r2scan": 3.611, "hse06": 4.793, "dielectric_dependent_pbe0": 5.349, "dielectric_dependent_pbe0_with_vibrations": 5.184}, "cations": {"Hf": {"anions_around": 6.471, "median_bond_angstrom": 2.11}, "Ti": {"anions_around": 5.353, "median_bond_angstrom": 1.915}}, "largest_force_left_ev_angstrom": 0.041, "structure_from_learned_potential": {"lattice_angstrom": [[10.993, 0.0, 0.0], [0.0, 10.993, 0.0], [0.0, 0.0, 10.993]], "sites_fractional": [["O", 0.0501, 0.7615, 0.744], ["O", 0.5996, 0.4834, 0.4808], ["O", 0.8855, 0.455, 0.8198], ["O", 0.7821, 0.7488, 0.133], ["Ti", 0.3804, 0.5114, 0.7549], ["O", 0.6189, 0.7614, 0.4771], ["O", 0.3684, 0.5089, 0.3911], ["O", 0.0781, 0.1284, 0.6694], ["O", 0.4389, 0.2884, 0.4048], ["Ti", 0.1151, 0.4542, 0.1844], ["Hf", 0.6067, 0.0448, 0.8243], ["Hf", 0.3272, 0.3782, 0.0238], ["O", 0.0663, 0.3129, 0.5004], ["O", 0.2709, 0.9779, 0.0919], ["Hf", 0.2584, 0.3621, 0.432], ["O", 0.0002, 0.7194, 0.2664], ["O", 0.6145, 0.2239, 0.9346], ["Hf", 0.743, 0.8289, 0.598], ["Ti", 0.9629, 0.3722, 0.6163], ["O", 0.7563, 0.3792, 0.0338], ["O", 0.9577, 0.8936, 0.0776], ["O", 0.8739, 0.2508, 0.6798], ["O", 0.6676, 0.3914, 0.7285], ["O", 0.6882, 0.9423, 0.9881], ["Hf", 0.3581, 0.8549, 0.2081], ["O", 0.1087, 0.7382, 0.0392], ["Hf", 0.463, 0.1427, 0.5306], ["Ti", 0.9729, 0.2022, 0.091], ["O", 0.2626, 0.1062, 0.8282], ["O", 0.0158, 0.5511, 0.6188], ["O", 0.3872, 0.7605, 0.0526], ["O", 0.8743, 0.9588, 0.6268], ["O", 0.53, 0.1442, 0.6938], ["O", 0.855, 0.7633, 0.4403], ["Ti", 0.307, 0.9872, 0.9307], ["Hf", 0.5301, 0.4291, 0.316], ["O", 0.1001, 0.1247, 0.1455], ["Hf", 0.0273, 0.8654, 0.3823], ["Ti", 0.8285, 0.437, 0.1825], ["Ti", 0.951, 0.7102, 0.1091], ["Ti", 0.2846, 0.8696, 0.4733], ["O", 0.3748, 0.9885, 0.5302], ["Hf", 0.0897, 0.1181, 0.4852], ["O", 0.2695, 0.4918, 0.6174], ["O", 0.9964, 0.9953, 0.8607], ["Ti", 0.0417, 0.4058, 0.892], ["Ti", 0.5884, 0.0152, 0.2813], ["Hf", 0.9233, 0.6311, 0.7824], ["Ti", 0.5615, 0.8166, 0.0093], ["O", 0.9046, 0.7337, 0.9238], ["O", 0.9549, 0.3313, 0.2069], ["O", 0.9655, 0.533, 0.1014], ["O", 0.3904, 0.7741, 0.367], ["O", 0.8378, 0.4624, 0.5339], ["O", 0.2256, 0.1709, 0.3809], ["O", 0.1352, 0.9392, 0.5224], ["O", 0.5097, 0.5747, 0.6633], ["O", 0.3244, 0.7379, 0.5715], ["O", 0.9732, 0.0378, 0.3802], ["O", 0.7718, 0.6626, 0.6755], ["O", 0.8161, 0.5651, 0.2985], ["O", 0.2361, 0.5407, 0.1071], ["Ti", 0.6191, 0.2802, 0.0937], ["Hf", 0.9563, 0.5949, 0.4297], ["O", 0.4884, 0.3837, 0.1321], ["Ti", 0.6813, 0.5069, 0.6216], ["O", 0.3538, 0.2009, 0.0512], ["O", 0.9427, 0.2582, 0.9308], ["O", 0.6903, 0.3582, 0.2498], ["O", 0.3933, 0.5257, 0.9299], ["O", 0.6055, 0.1391, 0.1774], ["O", 0.1339, 0.3518, 0.0247], ["O", 0.552, 0.8467, 0.1984], ["O", 0.1992, 0.8848, 0.3099], ["O", 0.4681, 0.9487, 0.9123], ["O", 0.2415, 0.3397, 0.2326], ["O", 0.6383, 0.9082, 0.7133], ["O", 0.7782, 0.1099, 0.8171], ["O", 0.0944, 0.495, 0.3465], ["O", 0.6067, 0.6995, 0.9325], ["Hf", 0.7718, 0.2954, 0.8512], ["Ti", 0.9258, 0.0734, 0.731], ["O", 0.2986, 0.2424, 0.5885], ["O", 0.218, 0.8561, 0.8837], ["O", 0.32, 0.3473, 0.8271], ["O", 0.0951, 0.5606, 0.8674], ["Hf", 0.4665, 0.6449, 0.4778], ["O", 0.2975, 0.6551, 0.7815], ["Hf", 0.2605, 0.6664, 0.9631], ["Hf", 0.1721, 0.6541, 0.6419], ["Ti", 0.2257, 0.2346, 0.7361], ["Hf", 0.7035, 0.7327, 0.299], ["O", 0.4109, 0.0234, 0.2707], ["O", 0.5643, 0.6121, 0.2947], ["O", 0.5996, 0.0698, 0.4336], ["O", 0.0944, 0.7153, 0.4819], ["Hf", 0.2717, 0.1384, 0.1991], ["O", 0.7443, 0.9315, 0.2721], ["O", 0.8415, 0.1104, 0.1084], ["Ti", 0.8045, 0.9455, 0.1082], ["Ti", 0.042, 0.8466, 0.9068], ["O", 0.0926, 0.347, 0.7467]]}, "structure_after_r2scan": {"lattice_angstrom": [[10.924, 0.091, -0.076], [0.091, 11.077, -0.042], [-0.076, -0.042, 10.925]], "sites_fractional": [["O", 0.0485, 0.756, 0.7443], ["O", 0.6005, 0.4905, 0.48], ["O", 0.8834, 0.4538, 0.8191], ["O", 0.7804, 0.752, 0.132], ["Ti", 0.385, 0.5079, 0.7559], ["O", 0.6166, 0.7642, 0.4752], ["O", 0.3679, 0.5122, 0.3888], ["O", 0.0785, 0.1291, 0.6688], ["O", 0.4423, 0.2943, 0.4123], ["Ti", 0.1177, 0.4534, 0.1863], ["Hf", 0.6058, 0.0451, 0.826], ["Hf", 0.3299, 0.378, 0.0202], ["O", 0.066, 0.3128, 0.4983], ["O", 0.2741, 0.9802, 0.0888], ["Hf", 0.262, 0.3663, 0.4379], ["O", 0.9997, 0.7207, 0.2663], ["O", 0.6148, 0.2238, 0.9346], ["Hf", 0.7417, 0.829, 0.5966], ["Ti", 0.962, 0.3707, 0.6152], ["O", 0.7562, 0.3783, 0.033], ["O", 0.9575, 0.8924, 0.0779], ["O", 0.8727, 0.2511, 0.6784], ["O", 0.6631, 0.3908, 0.7271], ["O", 0.6854, 0.9435, 0.9898], ["Hf", 0.3573, 0.8569, 0.2092], ["O", 0.1088, 0.7365, 0.0394], ["Hf", 0.4606, 0.1414, 0.5302], ["Ti", 0.9702, 0.2026, 0.091], ["O", 0.2612, 0.1053, 0.8351], ["O", 0.016, 0.5489, 0.6171], ["O", 0.3876, 0.7608, 0.0526], ["O", 0.8745, 0.9583, 0.6215], ["O", 0.5262, 0.1439, 0.6948], ["O", 0.8526, 0.7646, 0.4383], ["Ti", 0.3052, 0.9776, 0.9264], ["Hf", 0.5299, 0.4321, 0.3153], ["O", 0.1011, 0.1256, 0.1417], ["Hf", 0.0242, 0.8684, 0.3827], ["Ti", 0.8282, 0.4377, 0.1813], ["Ti", 0.9491, 0.7088, 0.1088], ["Ti", 0.2841, 0.8699, 0.4768], ["O", 0.3753, 0.9871, 0.5344], ["Hf", 0.0946, 0.1205, 0.4832], ["O", 0.2706, 0.4879, 0.6114], ["O", 0.9955, 0.9918, 0.8573], ["Ti", 0.0401, 0.405, 0.895], ["Ti", 0.5901, 0.0172, 0.2828], ["Hf", 0.9235, 0.6278, 0.7826], ["Ti", 0.5617, 0.8158, 0.0089], ["O", 0.9026, 0.7331, 0.9227], ["O", 0.9577, 0.3333, 0.2062], ["O", 0.9654, 0.5329, 0.0995], ["O", 0.3904, 0.7766, 0.3687], ["O", 0.8352, 0.4627, 0.5352], ["O", 0.2334, 0.1692, 0.3826], ["O", 0.134, 0.9407, 0.523], ["O", 0.509, 0.5767, 0.6647], ["O", 0.3232, 0.7368, 0.5733], ["O", 0.9776, 0.0428, 0.3759], ["O", 0.7712, 0.6642, 0.6746], ["O", 0.8157, 0.5675, 0.2962], ["O", 0.2393, 0.5371, 0.1049], ["Ti", 0.6206, 0.2802, 0.0949], ["Hf", 0.9545, 0.5976, 0.4299], ["O", 0.4909, 0.3877, 0.1317], ["Ti", 0.6819, 0.5084, 0.6234], ["O", 0.3612, 0.2063, 0.0591], ["O", 0.9432, 0.2567, 0.9299], ["O", 0.6934, 0.3599, 0.2508], ["O", 0.4004, 0.5243, 0.9293], ["O", 0.6048, 0.1424, 0.1817], ["O", 0.1372, 0.3503, 0.0247], ["O", 0.5531, 0.8471, 0.2006], ["O", 0.197, 0.8839, 0.3097], ["O", 0.4681, 0.9439, 0.9067], ["O", 0.2394, 0.3405, 0.2393], ["O", 0.6408, 0.9094, 0.7147], ["O", 0.7772, 0.1101, 0.813], ["O", 0.0937, 0.4992, 0.3472], ["O", 0.6079, 0.6984, 0.9319], ["Hf", 0.7699, 0.2946, 0.8481], ["Ti", 0.9252, 0.0721, 0.7273], ["O", 0.2958, 0.2391, 0.5915], ["O", 0.2162, 0.8483, 0.8812], ["O", 0.3215, 0.346, 0.8268], ["O", 0.0943, 0.5571, 0.8698], ["Hf", 0.4654, 0.6463, 0.4775], ["O", 0.2958, 0.6479, 0.7814], ["Hf", 0.2614, 0.6632, 0.964], ["Hf", 0.1718, 0.6507, 0.6392], ["Ti", 0.2239, 0.2316, 0.7387], ["Hf", 0.6993, 0.7338, 0.297], ["O", 0.4115, 0.0236, 0.2715], ["O", 0.5629, 0.6122, 0.2923], ["O", 0.601, 0.068, 0.4373], ["O", 0.0909, 0.7176, 0.4835], ["Hf", 0.2734, 0.1404, 0.1983], ["O", 0.7472, 0.9339, 0.2733], ["O", 0.8388, 0.1123, 0.1081], ["Ti", 0.8046, 0.9478, 0.1099], ["Ti", 0.0393, 0.8434, 0.9069], ["O", 0.0917, 0.3466, 0.7482]]}, "run_times": ["r²SCAN and HSE06 on the channel's crystal in our DFT code (4 atoms): 11 s on 16 vCPUs (Intel Xeon).", "melt, quench and vibrations of the glass with PET-MAD, 6 runs (102 atoms): 2,140 to 2,190 s each on 4 vCPUs (AMD EPYC).", "r²SCAN relaxation of the glass in our DFT code, 6 runs (102 atoms): 198 to 529 s each on 16 vCPUs (AMD EPYC, Intel Xeon).", "levels of the glass in our DFT code, once with HSE06 and twice with dielectric-dependent PBE0, 6 runs (102 atoms): 435 to 1,007 s each on 16 vCPUs (AMD EPYC, Intel Xeon).", "melt and quench of the insulator on the channel with PET-MAD, 10 runs (285 atoms): 723 to 2,767 s each on 16 vCPUs (AMD EPYC, Intel Xeon).", "r²SCAN relaxation of the stack in our DFT code, 10 runs (375 atoms): 566 to 1,362 s each on 16 vCPUs (AMD EPYC, Intel Xeon)."]}